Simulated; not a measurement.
{"formula": "Ca2PaRh2", "space_group": "C2/c", "property": "orbital make-up of the electronic states", "method": {"name": "r²SCAN, with Löwdin's projections of the states", "program": "our DFT code", "known_error": "In our tests on 61 crystals, our DFT code and VASP agreed within 0.05 eV on a centre and 1 point on a share nine times in ten, but another choice of orbitals often changes a share by 10 to 60% of itself, and typically moves a centre by 0.1 eV, or by 0.3 for an early metal's d and 0.7 for a metal's p."}, "notes": ["Our DFT code projects the states on free atoms' orbitals, made orthogonal by Löwdin's method, and our own script averages over energy, so counts and shares are approximate.", "A shell's centre is the mean energy of the middle 80% of its filled states, over all its element's atoms, and its marks are the means around their 10% and 90% points. Its count includes its share of the bonds, so a formally empty shell has one too.", "Energies are from the Fermi level, and states are counted down to −12 eV, or −17 for Pa 6d. A shell may have gaps between its marks, so its centre is a mean and needn't be a level. Weight in a distant band can pull a mark far out, and the centre too.", "In reality the 5f states of Pa are much changed by spin–orbit coupling and by correlation, which are left out, so their figures are only a rough guide.", "Densities of states are of both spins, and are converged to about 5%, except beside narrow peaks and in dips. Those at the Fermi level are averaged over about 0.1 eV, so beside a steep edge they take in its tail.", "The rest of the states lies in shells that aren't named, such as most elements' outer s, or in no orbital, as between the atoms. Most metals' empty p shells aren't projected on, so their neighbours' counts and shares take in part of that weight.", "The empty d shell of Ca is projected on for the shares, and not for the counts.", "The d shells of Ca and Pa are wide enough to take in part of the neighbours' states, so their weight in the filled states and at the Fermi level can be too high.", "The remaining notes are on the crystal's structure and ground state.", "Few compounds of Pa have been made, so a missing competing phase is likelier than usual.", "DFT can miss strong correlation in the 5f bands of protactinium, so the real states at the Fermi level may be quite different."], "structure": {"cell": {"a": 10.899, "b": 6.501, "c": 7.146, "beta": 97.35}, "sites": [["Ca", "8f", 0.1524, 0.1072, 0.1461], ["Pa", "4e", 0, 0.5711, 0.25], ["Rh", "8f", 0.1433, 0.3509, 0.5186]], "relaxed_in": "r²SCAN", "starting_structure": "a calculated one from the Alexandria database"}, "values": {"filled_shells": {"Pa 6d": {"electrons_per_atom": 3.5, "centre_eV": -2.57, "lower_mark_eV": -4.5, "upper_mark_eV": -0.4}, "Pa 5f": {"electrons_per_atom": 1.6, "centre_eV": -2.37, "lower_mark_eV": -3.8, "upper_mark_eV": -0.4}, "Rh 4d": {"electrons_per_atom": 8.3, "centre_eV": -3.15, "lower_mark_eV": -4.3, "upper_mark_eV": -2.2}}, "states_at_the_fermi_level_per_eV_per_atom": 0.67, "mean_states_per_eV_per_atom_in_ranges_from_the_fermi_level": {"−1.5 to 0 eV": 0.52, "−0.3 to 0 eV": 0.49, "0 to 0.3 eV": 0.91, "0 to 1.5 eV": 1.96}, "shares_at_the_fermi_level_percent": {"Pa 6d": 29, "Ca 3d": 25, "Pa 5f": 17, "Rh 4d": 10, "the rest": 18}, "states_at_the_fermi_level_per_eV_per_atom_of_its_element": {"Ca 3d": 0.42, "Pa 6d": 0.98, "Pa 5f": 0.57, "Rh 4d": 0.17}}, "ground_state": {"method": "r²SCAN", "program": "our DFT code", "energy_above_hull_meV_per_atom": 0, "magnetic_order": "none"}, "notes_on_the_results": {"notes": ["Within 1.5 eV of the Fermi level the density of states, per eV and atom and averaged over about 0.1 eV, is highest (3.45) at +1.00 eV. It stays above half of that from +0.63 to +1.33 eV. Within 1.5 eV of the Fermi level it is lowest (0.39) at −0.50 eV."]}, "run_times": {"this_property": ["Our DFT code, r²SCAN single point with density of states, 2 runs (10 atoms, 245 k-points, 1,440-point k-mesh for the density of states): 72 to 82 s each on 16 vCPUs (Intel Xeon).", "Of these, the runs added for the analysis of the shells (methods run: r²SCAN) used 22 vCPU-minutes.", "Of these, the runs added for the analysis of the Fermi level (methods run: r²SCAN) used 19 vCPU-minutes.", "A calculation may also rest on runs that weren't added for it."]}}